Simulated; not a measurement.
{"formula": "Fe", "space_group": "Im-3m", "property": "the elastic constants, and the bulk, shear and Young's moduli, in a hybrid", "method": {"name": "small strains in a hybrid, starting from the crystal as relaxed in B3LYP", "program": "dft", "run_in": "B3LYP", "as_run": ["There are no reliable elastic constants in B3LYP. By its stresses some strain costs next to nothing, or lowers the energy. That shows little in a magnet with next to no gap, since in our tests of HSE06 this calculation made 3 of 14 such crystals seem unstable, bcc Fe and fcc Ni among them."], "in_general": "The crystal is strained slightly along each independent direction, in the hybrid that relaxed it and its own magnetic order. Each cell's atoms are relaxed on a coarse k-mesh, and r²SCAN's change of stress on a fine one corrects for that, except in a magnetic or correlated insulator, or where a strain nearly closes r²SCAN's gap. The moduli are Hill's means at 0 K. The DFT code relaxes the crystal and each strained cell's atoms, and gives the stresses. Our own scripts combine them and fit the constants."}, "caution": "Some of these results are doubtful; see the notes after them.", "structure": {"cell": {"a": 2.922}, "sites": [["Fe", "2a", 0, 0, 0]], "relaxed_in": "B3LYP", "starting_structure": "a measured one from the Crystallography Open Database"}, "values": {"bulk_modulus_in_GPa": null, "shear_modulus_in_GPa": null, "Young's_modulus_in_GPa": null}, "notes_on_the_results": {"notes": ["There are no reliable elastic constants in B3LYP. By its stresses some strain costs next to nothing, or lowers the energy. That shows little in a magnet with next to no gap, since in our tests of HSE06 this calculation made 3 of 14 such crystals seem unstable, bcc Fe and fcc Ni among them.", "A linear fit to the stresses all the same gives, in GPa, C₁₁ = 172, C₁₂ = 155, C₄₄ = −23.7 (atoms relaxed under strains of about 2%). By those the crystal would be mechanically unstable. These numbers may be far off, and don't count as results."]}, "run_times": {"this_calculation": ["r²SCAN relaxation in a fixed cell for the elastic constants (1 atom, 32×32×32 k-mesh, spin-polarised, 1 step): 27 s on 4 vCPUs (Intel Xeon).", "r²SCAN relaxation in a fixed cell for the elastic constants, 2 runs (1 atom, 32×32×32 k-mesh, spin-polarised, 1 step): 18 to 19 s each on 16 vCPUs (AMD EPYC).", "B3LYP relaxation in a fixed cell for the elastic constants, 3 runs (1 atom, 16×16×16 k-mesh, spin-polarised, 1 step): 43 s to 2.9 min each on 16 vCPUs (AMD EPYC), summing to 6.3 min.", "r²SCAN single point for the elastic constants, 8 runs (1 atom, spin-polarised): from 6 s (16×16×16 k-mesh) to 40 s (32×32×32 k-mesh) on 4 vCPUs, summing to 2.3 min.", "B3LYP single point for the elastic constants, 2 runs (1 atom, 18×18×18 k-mesh, spin-polarised): 7.3 to 24 min each on 16 vCPUs.", "Together these used 10 vCPU-hours."]}}